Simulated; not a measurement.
{"subject": "A step of wet etching: the Si–H bond of Si(GeH₃)₃–H, attacked in water by HF₂⁻ with NH₄⁺, with 3 further water molecules", "context": "The cluster is a free molecule that stands for one site of SiGe, with no lattice to hold it. The etchant is met in buffered HF. Clusters and etchants are crossed systematically, so this needn't be a workable etch, and one step's rate isn't a film's etch rate.", "cluster_smiles": "[GeH3][Si:1]([GeH3])([GeH3])[H:2]", "etchant_smiles": "[F-:3].F.[NH4+]", "numbered_atoms": "1 is the centre, 2 leaves it, and 3 or an atom like it attacks. Protons on N, O, S and halogens are free to move, so the names are of the starting forms.", "total_charge": 0, "method": {"search": "A learned potential (OrbMol-v2), with a correction for the solvent that we fitted to DFT, searched at random for the complexes, intermediates and saddles, with protons passing directly or by way of the other molecules. It kept only paths on which the named etchant breaks the named bond, though a water may bind the centre too, and which leave the cluster's other bonds whole. So an attack by another of the molecules, on another bond or on a capping group may be faster. Most of that search ran on a quicker network that we taught to copy the potential, which then refined the lowest. All structures are closed shells, so no path by way of radicals, or of the solid's own electrons and holes, was searched.", "structures_and_vibrations": "B3LYP-D4 in PySCF, in a C-PCM continuum of water with SMD's radii (but at least 2 Å for metals), then converged the lowest candidates, followed each saddle downhill to both its ends by relaxations in short steps, and gave the vibrations, by differences of its forces. Its basis is def2-SVP on H to F, and def2-TZVP on heavier atoms without the main groups' f functions, with diffuse functions on N, chalcogens and halogens. Every structure, vibration and energy here is from DFT or beyond. ", "energies": "Final energies are single points by PySCF, in the def2-TZVPD basis with density fitting, in SMD's continuum of water at 25 °C, with SMD18's radii for Br and I and at least 2 Å for each metal. Elements past Kr have def2's scalar-relativistic core potentials, and there is no other relativity, no spin–orbit coupling and no counterpoise correction. The second continuum is C-PCM, with 1.2 times the van der Waals radii (1.32 Å for H, and at least 2.4 Å for metals) and no surface tensions. The values in a vacuum are on the same structures. There most ions with two or more negative charges don't bind their last electrons, which only the basis holds in. CCSD(T) is a composite estimate of its basis limit in a vacuum, with ωB97M-V's solvation energy added: Hartree–Fock in quadruple zeta, MP2's correlation extrapolated from triple and quadruple zeta (both by PySCF), and Psi4's DLPNO-CCSD(T) less its local MP2 in triple zeta, with its normal cut-offs, but for a tight one on pairs and looser ones on triples. The bases are jun-cc-pV(n+d)Z for H, B to F and Al to Cl, cc-pwCVnZ for the d block, and aug-cc-pwCVnZ less its highest diffuse shell for the heavier p block, with core potentials from Cu on. The d block's outer cores and the heavier p block's d shells are correlated, and other cores are frozen. On 14 small reactions of ours, the local approximation was 0.014 eV (0.6% of their mean size) from canonical CCSD(T) on average, and at most 0.04 eV (3%), and bound every complex a little too weakly.", "charges_and_bond_orders": "Charges, Wiberg's bond orders (both in intrinsic atomic orbitals) and frontier levels are ωB97M-V's in SMD. Atoms are numbered by their lines in that point's own structure, and angles are in degrees.", "free_energies": "A free energy adds to each method's energy the zero-point and thermal terms of a rigid rotor and harmonic oscillator, with Grimme's free-rotor entropy for soft modes, at 1 mol/L. Each state is the lowest arrangement that was found for it, with no symmetry number or entropy of conformers, so values are for one bond. Changes of conformer and of hydrogen bonds, the moves of protons away from an intermediate's centre or within the reactants' and products' complexes, and a metal's uptake of water are all taken to be fast.", "barriers_and_rates": "The barrier is the largest rise in free energy along the path, from the separate reactants, their complex, or any intermediate that is reached before that rise's top. B3LYP-D4, with estimated thermal terms, judges which minima off the path are so reached. But where such a minimum seemed deep enough to raise the barrier, and its way in lay within about 30 kJ/mol of that top, ωB97M-V at 25 °C settles it for all methods. Every method's barrier is along the path that is lowest by ωB97M-V, which needn't be its own lowest. Rates are Eyring's, with no tunnelling or recrossing. The continuum is that of pure water at 25 °C at every temperature, which is a rough stand-in for a hot or concentrated bath, and its own entropy is counted in the energy. Bringing molecules together costs a gas's entropy here, so a barrier from the separate reactants probably grows too fast with temperature, by roughly 15 kJ/mol in 100 K, and these rates give no reliable activation energy."}, "known_errors": "These calculations missed their check against measurements, in every method. On 31 measured rates of molecules in water, ωB97M-V's barriers are 13 kJ/mol (17%) off on average, which is over a hundredfold in rate. It orders 49 of 53 clearly different pairs of molecules' rates rightly, but its differences are about as far off as the measured ones are large. Against 19 etch rates of Si, Ge and their compounds, each taken as one site's barrier, it's 27 kJ/mol (30%) off, and orders only 16 of 21 clear pairs rightly, so it doesn't predict selectivities. Its 22 activation energies are 30 kJ/mol (51%) too low on average. No molecule tested an oxidation, fluoride's attack on Si, or any bond of Si or Ge but Si–O, and nothing tested HfO₂, ZrO₂, a low-k film or any III–V compound but AlN. For Si–Si and Si–H bonds, ωB97M-V's barriers are 4 kJ/mol (5%) off on average against five etch rates of silicon, in baths with no oxidant. In our own tests, three new searches in place of the one, with an earlier and less thorough way of following them up, moved 102 barriers by 4 kJ/mol (6%) on average, 13 of them by over 10, and by at most 26. Converging and vibrating the structures again in a triple-zeta basis on every atom moved 21 smaller cases' barriers by 1.2 kJ/mol (1.4%) on average, and by at most 4. The forces leave out the grid's response. Adding it, on a finer grid, moved 34 structures' free energies by 0.3 kJ/mol on average (0.4% of a typical barrier), and by at most 3.", "separate_reactants": {"about": "The zero of every level is the cluster alone at 1 mol/L, and the etchant together with its waters at 1 mol/L, each in the continuum. That leaves out the coming together of HF₂⁻ and NH₄⁺ from a dilute bath, whose free energy is +11 kJ/mol by ωB97M-V at 1 mol/L, from three waters round each.", "cluster": {"centre": "Si2", "centre's_charge": 0.14, "centre's_neighbours": [{"atoms": "Si2–H8", "group": "H, which leaves", "length_ang": 1.49, "bond_order": 0.96, "charge": -0.1}, {"atoms": "Si2–Ge1", "group": "GeH₃", "length_ang": 2.39, "bond_order": 0.99, "charge": 0.24, "angle_from_the_leaving_atom": 109}, {"atoms": "Si2–Ge3", "group": "GeH₃", "length_ang": 2.391, "bond_order": 0.99, "charge": 0.24, "angle_from_the_leaving_atom": 109}, {"atoms": "Si2–Ge4", "group": "GeH₃", "length_ang": 2.39, "bond_order": 0.99, "charge": 0.24, "angle_from_the_leaving_atom": 109}], "highest_filled_eV": -9.488, "lowest_empty_eV": 1.269}, "etchant_with_its_waters": {"molecules": "HF₂⁻ + NH₄⁺ + 3 H₂O", "highest_filled_eV": -11.541}}, "mechanism": "associative: the centre takes a new group, and the bond breaks afterwards", "lowest_path_found": [{"point": "the reactants' complex", "molecules": "Ge₃SiH₁₀ + HF₂⁻ + NH₄⁺ + 3 H₂O", "free_energy_at_25_C_kJ_per_mol": {"ωB97M-V": 24.3, "PBE0-D3(BJ)": 24.2, "r²SCAN-D4": 25.2, "LC-ωPBE-D3(BJ)": 21.5, "ωB97M-V in C-PCM": 41.1}, "energy_without_thermal_terms_by_ωB97M-V_kJ_per_mol": -32.3, "centre": "Si2", "centre's_charge": 0.12, "centre's_neighbours": [{"atoms": "Si2–H5", "group": "H, which leaves", "length_ang": 1.483, "bond_order": 0.95, "charge": -0.11}, {"atoms": "Si2–Ge1", "group": "GeH₃", "length_ang": 2.391, "bond_order": 0.99, "charge": 0.24, "angle_from_the_leaving_atom": 109}, {"atoms": "Si2–Ge3", "group": "GeH₃", "length_ang": 2.388, "bond_order": 0.99, "charge": 0.24, "angle_from_the_leaving_atom": 108}, {"atoms": "Si2–Ge4", "group": "GeH₃", "length_ang": 2.389, "bond_order": 0.99, "charge": 0.25, "angle_from_the_leaving_atom": 108}]}, {"point": "held point 1", "what": "No clearly lower saddle was found for this part, in which Si2–F6 forms, while H21 moves from O9 to F7. So B3LYP-D4 held that bond at a series of lengths, and relaxed each structure from its neighbour, starting from an arrangement that the learned potential had searched for. This is that scan's highest point.", "scan's_lengths_ang": [1.87, 2.03, 2.2, 2.36], "scan's_B3LYP-D4_energies_above_a_minimum_with_the_bond_whole_kJ_per_mol": [0.0, 1.1, -0.4, -4.1], "free_energy_at_25_C_kJ_per_mol": {"ωB97M-V": 73.8, "PBE0-D3(BJ)": 73.8, "r²SCAN-D4": 70.0, "LC-ωPBE-D3(BJ)": 77.4, "ωB97M-V in C-PCM": 77.3}, "energy_without_thermal_terms_by_ωB97M-V_kJ_per_mol": 18.6, "centre": "Si2", "centre's_charge": 0.39, "centre's_neighbours": [{"atoms": "Si2–H5", "group": "H, which leaves", "length_ang": 1.484, "bond_order": 0.92, "charge": -0.14}, {"atoms": "Si2–Ge1", "group": "GeH₃", "length_ang": 2.489, "bond_order": 0.82, "charge": 0.06, "angle_from_the_leaving_atom": 93}, {"atoms": "Si2–Ge3", "group": "GeH₃", "length_ang": 2.391, "bond_order": 0.97, "charge": 0.2, "angle_from_the_leaving_atom": 120}, {"atoms": "Si2–Ge4", "group": "GeH₃", "length_ang": 2.391, "bond_order": 0.96, "charge": 0.23, "angle_from_the_leaving_atom": 120}, {"atoms": "Si2–F6", "group": "F", "length_ang": 2.033, "bond_order": 0.21, "charge": -0.68, "hydrogen_bonds_accepted": 1, "angle_from_the_leaving_atom": 83}]}, {"point": "intermediate 1", "what": "an adduct", "molecules": "Ge₃SiH₁₀F⁻ + HF + NH₄⁺ + 3 H₂O", "free_energy_at_25_C_kJ_per_mol": {"ωB97M-V": 66.7, "PBE0-D3(BJ)": 67.5, "r²SCAN-D4": 64.1, "LC-ωPBE-D3(BJ)": 74.4, "ωB97M-V in C-PCM": 68.1}, "energy_without_thermal_terms_by_ωB97M-V_kJ_per_mol": 11.4, "centre": "Si2", "centre's_charge": 0.48, "centre's_neighbours": [{"atoms": "Si2–H5", "group": "H, which leaves", "length_ang": 1.487, "bond_order": 0.9, "charge": -0.15}, {"atoms": "Si2–Ge1", "group": "GeH₃", "length_ang": 2.552, "bond_order": 0.74, "charge": 0.0, "angle_from_the_leaving_atom": 88}, {"atoms": "Si2–Ge3", "group": "GeH₃", "length_ang": 2.395, "bond_order": 0.95, "charge": 0.18, "angle_from_the_leaving_atom": 121}, {"atoms": "Si2–Ge4", "group": "GeH₃", "length_ang": 2.391, "bond_order": 0.96, "charge": 0.2, "angle_from_the_leaving_atom": 121}, {"atoms": "Si2–F6", "group": "F", "length_ang": 1.873, "bond_order": 0.29, "charge": -0.66, "hydrogen_bonds_accepted": 1, "angle_from_the_leaving_atom": 87}]}, {"point": "saddle 1", "what": "Between the two ends of its descents, Si2–H5 breaks and H21 moves from F7 to H5.", "unstable_mode_per_cm": "272i", "that_mode_mostly_changes": ["F7–H21", "H5–H21", "Si2–H5"], "free_energy_at_25_C_kJ_per_mol": {"ωB97M-V": 88.7, "PBE0-D3(BJ)": 87.1, "r²SCAN-D4": 79.3, "LC-ωPBE-D3(BJ)": 91.7, "ωB97M-V in C-PCM": 95.0}, "energy_without_thermal_terms_by_ωB97M-V_kJ_per_mol": 39.8, "centre": "Si2", "centre's_charge": 0.52, "centre's_neighbours": [{"atoms": "Si2–H5", "group": "H₂, which leaves", "length_ang": 1.854, "bond_order": 0.34, "charge": -0.28}, {"atoms": "Si2–Ge1", "group": "GeH₃", "length_ang": 2.39, "bond_order": 0.96, "charge": 0.23, "angle_from_the_leaving_atom": 79}, {"atoms": "Si2–Ge3", "group": "GeH₃", "length_ang": 2.391, "bond_order": 0.96, "charge": 0.22, "angle_from_the_leaving_atom": 85}, {"atoms": "Si2–Ge4", "group": "GeH₃", "length_ang": 2.393, "bond_order": 0.96, "charge": 0.22, "angle_from_the_leaving_atom": 85}, {"atoms": "Si2–F6", "group": "F", "length_ang": 1.757, "bond_order": 0.41, "charge": -0.63, "hydrogen_bonds_accepted": 1, "angle_from_the_leaving_atom": 176}], "other_changing_bonds": [{"atoms": "H5–H21", "length_ang": 1.022, "bond_order": 0.4}, {"atoms": "F7–H21", "length_ang": 1.136, "bond_order": 0.41}], "other_imaginary_modes_counted_as_real_per_cm": ["10i"]}, {"point": "the products' complex", "molecules": "Ge₃SiH₉F₂⁻ + NH₄⁺ + H₂ + 3 H₂O", "free_energy_at_25_C_kJ_per_mol": {"ωB97M-V": -32.6, "PBE0-D3(BJ)": -11.9, "r²SCAN-D4": -25.1, "LC-ωPBE-D3(BJ)": -21.6, "ωB97M-V in C-PCM": -29.8}, "energy_without_thermal_terms_by_ωB97M-V_kJ_per_mol": -69.0, "centre": "Si2", "centre's_charge": 0.73, "centre's_neighbours": [{"atoms": "Si2–H5", "group": "H₂, which leaves", "length_ang": 6.014, "bond_order": 0, "charge": 0.0}, {"atoms": "Si2–Ge1", "group": "GeH₃", "length_ang": 2.395, "bond_order": 0.95, "charge": 0.21}, {"atoms": "Si2–Ge3", "group": "GeH₃", "length_ang": 2.394, "bond_order": 0.95, "charge": 0.2}, {"atoms": "Si2–Ge4", "group": "GeH₃", "length_ang": 2.396, "bond_order": 0.95, "charge": 0.2}, {"atoms": "Si2–F6", "group": "F", "length_ang": 1.739, "bond_order": 0.45, "charge": -0.66, "hydrogen_bonds_accepted": 0}, {"atoms": "Si2–F7", "group": "F", "length_ang": 1.999, "bond_order": 0.27, "charge": -0.64, "hydrogen_bonds_accepted": 2}]}], "barrier": {"at_25_C_kJ_per_mol": {"ωB97M-V": 88.7, "PBE0-D3(BJ)": 87.1, "r²SCAN-D4": 79.3, "LC-ωPBE-D3(BJ)": 91.7, "ωB97M-V in C-PCM": 95.0}, "range_over_the_methods_kJ_per_mol": 15.7, "that_range_as_percent_of_ωB97M-V's_barrier": 18, "by_ωB97M-V_it_runs": "from the separate reactants to saddle 1", "its_parts_by_ωB97M-V_kJ_per_mol": {"energy_in_a_vacuum": 47.7, "the_continuum": -7.9, "zero_point_energy": -2.3, "thermal_enthalpy": 2.5, "minus_T_times_entropy": 48.7}, "the_same_rise_by_the_structures'_B3LYP-D4_kJ_per_mol": 105.2}, "rates": [{"celsius": 25, "barrier_by_ωB97M-V_kJ_per_mol": 88.7, "log10_of_the_rate_per_second_with_1_mol_per_L_of_etchant_with_its_parts_together": {"ωB97M-V": -2.8, "PBE0-D3(BJ)": -2.5, "r²SCAN-D4": -1.1, "LC-ωPBE-D3(BJ)": -3.3, "ωB97M-V in C-PCM": -3.9}}, {"celsius": 80, "barrier_by_ωB97M-V_kJ_per_mol": 98.2, "log10_of_the_rate_per_second_with_1_mol_per_L_of_etchant_with_its_parts_together": {"ωB97M-V": -1.7, "PBE0-D3(BJ)": -1.4, "r²SCAN-D4": -0.3, "LC-ωPBE-D3(BJ)": -2.1, "ωB97M-V in C-PCM": -2.6}}], "net_reaction": {"about": "That bond's reaction with the neutral reagent, between separate molecules in the continuum with no explicit water, each at 1 mol/L but for water, which is pure. Against eight measured equilibria, ωB97M-V's net reactions are 28 kJ/mol (109%) too favourable for the four in which HF replaces a borate's OH, and 6 (47%) off on average for the rest. Against the NBS tables (Wagman et al., J. Phys. Chem. Ref. Data 11, Suppl. 2, 1982), ωB97M-V in SMD hydrates a lone HF 14 kJ/mol (43%) too weakly, and a water 4 kJ/mol (16%) too strongly, which by itself makes the side with HF too high.", "smiles": "F + [GeH3][SiH]([GeH3])[GeH3] >> F[Si]([GeH3])([GeH3])[GeH3] + [H][H]", "free_energy_at_25_C_kJ_per_mol": {"ωB97M-V": -71.2, "PBE0-D3(BJ)": -61.1, "r²SCAN-D4": -76.3, "LC-ωPBE-D3(BJ)": -65.2, "CCSD(T)": -68.4, "ωB97M-V in C-PCM": -73.5}, "energy_without_thermal_terms_by_ωB97M-V_kJ_per_mol": -66.2}, "other_saddles_or_held_points": {"about": "These are the structures' own B3LYP-D4 energies, with no thermal terms, above the reactants' complex. None is on the paths above.", "list": [{"between": ["intermediate 1", "an intermediate with the bond broken and a new group on the centre"], "is_a_saddle": false, "energy_kJ_per_mol": 141.6, "changing_bonds_ang": ["Si–H 3.82"]}, {"between": ["the reactants' complex", "an intermediate with the bond broken and a new group on the centre"], "is_a_saddle": false, "energy_kJ_per_mol": 177.7, "changing_bonds_ang": ["Si–H 3.02"]}]}, "starts_in_the_search": 30389, "series": ["Si–H, with H or GeH₃ on the centre, in which what changes is the number of GeH₃ groups on the centre", "Si–H, with OH or GeH₃ on the centre, in which what changes is the number of GeH₃ groups on the centre", "Si–H, with F or GeH₃ on the centre, in which what changes is the number of GeH₃ groups on the centre", "Si–H, with SiH₃ or GeH₃ on the centre, in which what changes is the number of GeH₃ groups on the centre", "M–H with three M′H₃ groups, in which what changes is the elements M and M′", "Si(GeH₃)₃–H with each etchant"], "structures_ang": {"the separate cluster": ["Ge -1.909 -0.690 0.993", "Si -0.333 0.466 -0.381", "Ge 1.278 1.575 0.994", "Ge 0.770 -1.084 -1.828", "H -2.629 0.277 1.957", "H -1.181 -1.755 1.840", "H -2.979 -1.405 0.141", "H -1.051 1.481 -1.202", "H 0.602 2.580 1.951", "H 2.040 0.540 1.848", "H 2.310 2.343 0.141", "H 1.814 -0.373 -2.716", "H 1.503 -2.151 -0.988", "H -0.236 -1.806 -2.750"], "the reactants' complex": ["Ge 2.044 -0.576 -1.670", "Si 1.191 0.797 0.092", "Ge 0.945 3.046 -0.672", "Ge 2.629 0.647 1.993", "H -0.151 0.302 0.486", "F -2.922 -0.615 1.299", "F -1.334 -1.063 2.912", "N -1.588 -2.060 -0.629", "O 0.355 -2.652 1.428", "O -2.759 1.487 -0.352", "O -1.631 0.124 -2.465", "H 3.557 -0.326 -1.851", "H 1.840 -2.075 -1.366", "H 1.353 -0.261 -3.014", "H 0.280 3.931 0.405", "H 2.315 3.663 -1.021", "H 0.064 3.091 -1.939", "H 2.797 -0.825 2.431", "H 4.028 1.206 1.660", "H 2.066 1.440 3.191", "H -2.074 -0.837 2.185", "H -0.715 -2.300 -0.120", "H -2.007 -2.908 -1.021", "H -2.235 -1.619 0.060", "H -1.417 -1.364 -1.387", "H 1.268 -2.332 1.478", "H -0.149 -2.074 2.042", "H -2.803 0.762 0.318", "H -2.155 2.144 0.026", "H -0.801 0.538 -2.745", "H -1.991 0.710 -1.754"], "held point 1": ["Ge -2.267 0.955 1.479", "Si -0.919 0.977 -0.615", "Ge -1.981 -0.954 -1.541", "Ge -1.605 3.129 -1.400", "H 0.357 0.839 0.128", "F 0.309 0.997 -2.234", "F 3.638 0.232 -0.315", "N 2.374 0.157 2.039", "O 2.155 -0.672 -1.908", "O 0.341 -1.853 1.840", "O 1.099 -2.741 -0.661", "H -3.821 0.969 1.333", "H -2.020 -0.315 2.369", "H -1.983 2.126 2.473", "H -2.139 -2.080 -0.490", "H -3.417 -0.583 -1.990", "H -1.269 -1.572 -2.767", "H -1.853 3.156 -2.927", "H -0.518 4.192 -1.109", "H -2.906 3.625 -0.721", "H 2.878 -0.228 -1.148", "H 1.922 1.060 2.217", "H 1.644 -0.587 2.006", "H 2.890 0.197 1.119", "H 3.031 -0.041 2.801", "H 1.724 -1.468 -1.465", "H 1.413 0.006 -2.070", "H -0.526 -1.421 1.946", "H 0.363 -2.545 2.520", "H 0.332 -3.109 -1.126", "H 0.754 -2.447 0.216"], "intermediate 1": ["Ge -2.225 1.008 1.407", "Si -0.841 1.018 -0.737", "Ge -1.995 -0.925 -1.531", "Ge -1.693 3.163 -1.365", "H 0.376 0.907 0.110", "F 0.298 0.986 -2.224", "F 3.724 0.090 -0.429", "N 2.436 0.151 1.999", "O 2.171 -0.811 -1.957", "O 0.353 -1.780 1.866", "O 1.040 -2.809 -0.608", "H -3.791 1.007 1.342", "H -1.961 -0.265 2.298", "H -1.936 2.159 2.432", "H -2.102 -2.024 -0.446", "H -3.452 -0.546 -1.897", "H -1.377 -1.592 -2.786", "H -1.223 3.690 -2.744", "H -1.308 4.241 -0.321", "H -3.240 3.130 -1.397", "H 3.004 -0.325 -1.151", "H 2.020 1.078 2.141", "H 1.676 -0.567 1.987", "H 2.951 0.138 1.090", "H 3.085 -0.044 2.769", "H 1.718 -1.570 -1.484", "H 1.464 -0.128 -2.110", "H -0.503 -1.319 1.959", "H 0.360 -2.444 2.573", "H 0.246 -3.152 -1.045", "H 0.725 -2.463 0.260"], "saddle 1": ["Ge 2.973 1.474 -2.260", "Si 1.073 0.560 -1.135", "Ge -0.399 2.103 -0.053", "Ge 1.192 -1.724 -0.432", "H 2.198 0.894 0.300", "F 0.089 0.276 -2.563", "F 2.003 0.760 2.444", "N -0.317 -0.411 3.331", "O -3.418 -0.205 -0.366", "O -2.022 -1.639 1.493", "O -2.250 -1.114 -2.677", "H 2.799 1.565 -3.796", "H 3.278 2.900 -1.744", "H 4.230 0.616 -1.988", "H 0.327 3.443 0.208", "H -0.902 1.588 1.312", "H -1.653 2.414 -0.907", "H 1.195 -1.885 1.101", "H 0.016 -2.568 -0.983", "H 2.497 -2.372 -0.956", "H 2.090 0.824 1.313", "H 0.551 0.016 2.934", "H -0.057 -1.139 4.004", "H -0.852 0.313 3.822", "H -0.916 -0.834 2.578", "H -3.023 -0.515 -1.219", "H -3.224 0.744 -0.336", "H -2.510 -1.083 0.833", "H -1.552 -2.298 0.961", "H -2.030 -2.049 -2.548", "H -1.384 -0.653 -2.670"], "the products' complex": ["Ge 0.196 3.123 -1.668", "Si 0.846 2.116 0.405", "Ge -0.483 2.510 2.357", "Ge 2.361 0.259 0.374", "H -3.319 -2.107 -0.590", "F 2.063 3.299 0.782", "F -0.552 0.754 -0.031", "N -1.105 -1.309 1.660", "O -0.606 -0.523 -2.370", "O 0.958 -2.695 -1.844", "O -0.106 -3.639 0.481", "H 0.610 2.250 -2.879", "H -1.338 3.301 -1.766", "H 0.833 4.518 -1.887", "H -1.951 2.831 1.988", "H 0.037 3.682 3.225", "H -0.530 1.261 3.271", "H 1.824 -0.950 1.174", "H 2.607 -0.246 -1.068", "H 3.750 0.611 0.961", "H -2.614 -2.030 -0.866", "H 1.826 -2.330 -1.612", "H -0.919 -0.513 1.008", "H -0.761 -2.206 1.233", "H -0.616 -1.136 2.544", "H -0.604 -0.029 -1.516", "H -0.189 0.086 -2.999", "H 0.274 -3.333 -0.385", "H 0.411 -1.899 -2.070", "H -0.794 -4.278 0.244", "H -2.110 -1.377 1.844"]}, "run_times": ["search by a learned potential (OrbMol-v2) plus a model of solvation, 3 runs (31 atoms): 794 to 1,628 s each on 32 vCPUs (AMD EPYC).", "convergence of saddles, with the descents to their ends, by B3LYP-D4 in C-PCM water, in PySCF, 11 runs (31 atoms): 797 to 2,602 s each on 16 vCPUs (AMD EPYC, Intel Xeon).", "relaxation of the lowest candidates by B3LYP-D4 in C-PCM water, in PySCF, 5 runs (31 atoms): 522 to 2,444 s each on 16 vCPUs (AMD EPYC, Intel Xeon).", "vibrations by B3LYP-D4 in C-PCM water, in PySCF, 8 runs (31 atoms): 808 to 1,591 s each on 32 vCPUs (AMD EPYC, Intel Xeon).", "def2-TZVPD single points in PySCF, in four functionals in SMD water, and in ωB97M-V also in C-PCM and a vacuum, 11 runs (31 atoms): 640 to 1,210 s each on 8 vCPUs (AMD EPYC, Intel Xeon).", "search by a learned potential (OrbMol-v2) plus a model of solvation, 5 runs (14 to 31 atoms): 29 to 782 s each on 16 vCPUs (AMD EPYC, Intel Xeon).", "relaxed scan of a bond by B3LYP-D4 in C-PCM water, in PySCF (31 atoms): 312 s on 16 vCPUs (AMD EPYC).", "relaxation of the lowest candidates by B3LYP-D4 in C-PCM water, in PySCF, 6 runs (2 to 17 atoms): 12 to 290 s each on 4 vCPUs (AMD EPYC).", "vibrations by B3LYP-D4 in C-PCM water, in PySCF, 4 runs (14 to 17 atoms): 160 to 183 s each on 16 vCPUs (AMD EPYC).", "def2-TZVPD single points in PySCF, in four functionals in SMD water, and in ωB97M-V also in C-PCM and a vacuum, 6 runs (2 to 17 atoms): 5 to 179 s each on 4 vCPUs (AMD EPYC).", "search by a learned potential (OrbMol-v2) plus a model of solvation, 2 runs (2 atoms): 11 to 13 s each on 4 vCPUs (AMD EPYC).", "vibrations by B3LYP-D4 in C-PCM water, in PySCF, 2 runs (2 atoms): 4 to 7 s each on 4 vCPUs (AMD EPYC).", "relaxation of the lowest candidates by B3LYP-D4 in C-PCM water, in PySCF (14 atoms): 53 s on 8 vCPUs (AMD EPYC)."]}